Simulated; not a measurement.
{"formula": "Al2GeO5", "space_group": "P-1", "property": "doping limits", "method": {"name": "r²SCAN supercells of the charged native defects, at one k-point, relaxed in VASP, given their energies by single points in our DFT code, corrected for their size, and set against HSE06's band edges", "program": "VASP 6.6.1 for the supercells' structures, with our DFT code for their energies, our DFT code for the band edges and the permittivity, and pydefect 0.10.1 for the correction", "known_error": "Where two crystals' limits differed by 0.75 eV or more, the one with the lower value had reached the higher measured carrier density in 26 of 26 p-type pairs, mostly against three oxides, and 36 of 47 n-type ones, and in wide gaps the limits can be too hopeful by 0.7 eV or more. Those tests had VASP's energies for the supercells, and not our DFT code's. The cells weren't relaxed again in our DFT code, which would usually change the energies only slightly."}, "notes": ["A limit is the Fermi level at which the first of these native defects costs nothing, and says nothing of whether a dopant dissolves or is shallow.", "The remaining notes are on the crystal's structure and ground state.", "The gap in r²SCAN is typically 20 to 30% too narrow, by our tests."], "caution": "Some of these results are doubtful; see the notes after them.", "values": {"host_band_gap_eV": 6.04, "p_type_limit_above_valence_band_eV": 2.0, "n_type_limit_below_conduction_band_eV": 1.66, "growth_for_these_limits": "the best for each doping"}, "structure": {"cell": {"a": 5.641, "b": 7.262, "c": 8.03, "alpha": 73.91, "beta": 89.86, "gamma": 78.86}, "sites": [["Al", "2i", 0.0446, 0.3177, 0.2971], ["Al", "2i", 0.1409, 0.9025, 0.3898], ["Al", "2i", 0.3392, 0.1078, 0.0885], ["Al", "2i", 0.4484, 0.7083, 0.6974], ["Ge", "2i", 0.2059, 0.7015, 0.066], ["Ge", "2i", 0.309, 0.2944, 0.6679], ["O", "2i", 0.048, 0.2918, 0.0597], ["O", "2i", 0.0583, 0.2833, 0.5475], ["O", "2i", 0.1367, 0.8826, 0.631], ["O", "2i", 0.1639, 0.8989, 0.159], ["O", "2i", 0.2519, 0.5117, 0.7326], ["O", "2i", 0.258, 0.4882, 0.2438], ["O", "2i", 0.3215, 0.1185, 0.3183], ["O", "2i", 0.3732, 0.1029, 0.8625], ["O", "2i", 0.4425, 0.7256, 0.4607], ["O", "2i", 0.4465, 0.7171, 0.9284]], "relaxed_in": "r²SCAN", "starting_structure": "a guess, made by putting other elements into another crystal's structure, and relaxing or resizing it with learned potentials"}, "ground_state": {"method": "r²SCAN", "program": "our DFT code", "energy_above_hull_meV_per_atom": 0, "magnetic_order": "none"}, "notes_on_the_results": {"notes": ["The limits are from vacancies of Al, Ge and O; the vacancy of a whole GeO₄ ion; interstitial Al, Ge and O; the antisites O on Al, O on Ge, Al on O, Ge on O, Ge on Al and Al on Ge. Of the sites of Al and O, only three each were calculated. Net charges are in brackets, with any spin. With its electrons paired, each is taken at its usual charges, or, if it has none, at growing charges of both signs, up to one that is too great for it, and beyond 4 only as far as its ions' full charges lead. Unpaired electrons are tried where one of those states has a level for them. A listed state needn't be the defect's stable one anywhere in the gap, and at a high charge may include carriers that the host traps beside it. No molecular ion was calculated as an interstitial. The supercell has 96 atoms, and its images lie 9.8 Å apart. There, at one mean-value k-point, away from Γ, VASP relaxed 174 defect structures with PBEsol, and then, with r²SCAN, each defect's best at each charge that it held. A relaxation stops, often at its first step in the second functional, once it is predicted to gain under 4 meV more in the first or 8 meV in the second, and that gain is counted. One that runs out of steps may have up to 50 meV left. The size correction (after Kumagai and Oba) uses a static permittivity of 8.0 to 9.1 by axis.", "Aligned by the mean electrostatic potential, HSE06's valence-band top lies 0.91 eV below r²SCAN's, and its conduction-band bottom 0.26 eV above r²SCAN's, whose gap is 4.87 eV with the supercell's settings. The chemical potentials are bounded by the crystal's competing phases, calculated in our DFT code with r²SCAN at 0 K, and by O₂ at 1000 K and 1 bar, with free energies from CODATA and the NIST-JANAF tables. Any lower form of its own formula is ignored.", "The formation energies and limits are from single points in our DFT code with r²SCAN, at the same k-point, on the structures that VASP relaxed in that functional. The elements' energies are our DFT code's too, as the chemical potentials are. The structures, the spins and the orbitals that decide which states count are VASP's. So are r²SCAN's own gap and band edges above.", "p-type limit: 2.00 eV, counted from the valence-band top into the gap. With the Fermi level there, Ge on Al (+) costs nothing. This is in the growth that favours p-type doping most, with chemical potentials, counted from the elements at 0 K, of −6.62 eV for Al, −3.35 eV for Ge and −1.10 eV for O, in equilibrium with O₂ gas at 1000 K and 1 bar and solid Al₂O₃ from the Materials Project.", "In that growth, with the Fermi level at the valence-band top, the formation energies, in the order in which the donors would pin it, are −2.00 eV for Ge on Al (+), −1.51 eV for the O vacancy (2+), −2.88 eV for the GeO₄ vacancy (4+), an uncertain amount for Al on O (5+), an uncertain amount for Al on O (4+, spin 1/2), an uncertain amount for Ge on O (4+), 1.04 eV for the GeO₄ vacancy (3+, spin 1/2), 1.34 eV for Al on O (3+), an uncertain amount for Ge on O (3+, spin 1/2), 4.02 eV for Al on O (2+, spin 1/2), 4.44 eV for Ge on O (2+), 8.56 eV for O on Ge (2+), 6.47 eV for O on Ge (+, spin 1/2), 7.25 eV for O on Al (+), 8.32 eV for Ge on O (+, spin 1/2) and 9.95 eV for Al on O (+). The energy of interstitial Al (3+) isn't given, since its structure may not be the lowest. Where an amount is called uncertain, the potentials at the distant atoms, on which its correction for the supercell's size is aligned, disagree among themselves. The energy of interstitial Ge (4+) isn't given, since its structure may not be the lowest. The energy of interstitial Ge (3+) isn't given, since its structure may not be the lowest. The energy of interstitial Ge (2+) isn't given, since its structure may not be the lowest. The energy of interstitial Al (2+) isn't given, since its structure may not be the lowest. The energy of interstitial Ge (+) isn't given, since its structure may not be the lowest. Where a defect costs more at a greater charge, by these energies it never takes that charge with the Fermi level in the gap. Ge on Al (+) has 6 O at 1.85 to 1.95 Å, where Al had 6 O at 1.85 to 1.97 Å.", "n-type limit: 1.66 eV, counted from the conduction-band bottom into the gap. With the Fermi level there, Al on Ge (−) costs nothing. This is in the growth that favours n-type doping most, with chemical potentials, counted from the elements at 0 K, of −4.23 eV for Al, 0.00 eV for Ge and −2.73 eV for O, in equilibrium with elemental Ge and solid GeO₂ from the Materials Project.", "In that growth, with the Fermi level at the conduction-band bottom, the formation energies, in the order in which the acceptors would pin it, are −1.66 eV for Al on Ge (−), −2.64 eV for the Al vacancy (3−), −0.60 eV for O on Al (5−), −0.02 eV for the Ge vacancy (4−), 1.11 eV for O on Al (4−, spin 1/2), 0.62 eV for the Al vacancy (2−, spin 1/2), an uncertain amount for O on Ge (6−), an uncertain amount for O on Ge (5−, spin 1/2), 2.51 eV for O on Al (3−), 1.26 eV for Ge on Al (−), 5.43 eV for O on Ge (4−), an uncertain amount for Ge on O (4−), 6.08 eV for O on Ge (3−, spin 1/2), 6.78 eV for Ge on O (3−, spin 1/2), 4.58 eV for O on Al (2−, spin 1/2), 5.77 eV for Ge on O (2−), 9.98 eV for Al on O (3−), 3.81 eV for interstitial O (−, spin 1/2), 7.64 eV for O on Ge (2−), 9.97 eV for Al on O (2−, spin 1/2), 6.39 eV for Ge on O (−, spin 1/2), 8.14 eV for O on Al (−), 9.90 eV for Al on O (−) and 10.03 eV for O on Ge (−, spin 1/2). The energy of interstitial O (2−) isn't given, since its structure may not be the lowest. Where an amount is called uncertain, the potentials at the distant atoms, on which its correction for the supercell's size is aligned, disagree among themselves. Where a defect costs more at a greater charge, by these energies it never takes that charge with the Fermi level in the gap. For the Ge vacancy (3−) there is only a rough estimate from PBEsol, by which it would pin the Fermi level later. Al on Ge (−) has 4 O at 1.76 Å, where Ge had 4 O at 1.75 Å.", "HSE06 often falls short in a gap this wide. DD-RSH-CAM, a hybrid whose exact exchange follows the crystal's screening in r²SCAN, puts the band edges 8.1 eV apart, by our DFT code and without spin–orbit coupling. In oxides that is often 0.5 eV or more too wide. With its edges in place of HSE06's, the same defects would give a p-type limit of 3.50 eV and an n-type limit of 2.25 eV. In our tests on four oxides and nitrides, published n-type limits lay within about 0.2 eV of DD-RSH-CAM's, and three p-type ones between the two hybrids'.", "O on Al (3+), O on Al (2+), O on Ge (4+), O on Ge (3+), Ge on O (6+) and Ge on O (5+) are left out, since each doesn't hold that charge here, and takes electrons from the valence band or from distant atoms. Whether a defect holds a charge was tested only in PBEsol or r²SCAN, so a state that is left out might be held with the Fermi level between r²SCAN's band edge and HSE06's. A hole or an electron in a wide orbital that is made of a band's own states is taken to move with that band's edge from r²SCAN to HSE06. The formation energies above include that change, which is 1.81 eV for O on Ge (2+)."]}, "run_times": {"this_property": ["Our DFT code, r²SCAN single point (32 atoms, 36 k-points): 13 s on 16 vCPUs (Intel Xeon).", "Our DFT code, HSE06 single point with band energies (32 atoms, 18 k-points, bands at 1 k-point): 76 s on 16 vCPUs (Intel Xeon).", "Our DFT code, r²SCAN single point with band energies (32 atoms, 60 k-points, bands at 4 k-points): 10 s on 16 vCPUs (Intel Xeon).", "Our DFT code, r²SCAN DFPT Γ-point phonons, permittivity and Born charges with their ground state (32 atoms, 36 k-points, further k-points of its own for the field's response): 1.8 min on 16 vCPUs (AMD EPYC).", "pydefect, finite-size charge corrections, 223 runs: 2 to 5 s each on 4 vCPUs, summing to 8.0 min.", "Our DFT code, r²SCAN DFPT permittivity and Born charges with their ground state (32 atoms, 36 k-points, further k-points of its own for the field's response): 37 s on 16 vCPUs (AMD EPYC).", "Our DFT code, RPA@r²SCAN dielectric matrix at one q-point with its ground state (32 atoms, 2 k-points, 1,292 empty bands, 150 eV screening cutoff): 30 s on 16 vCPUs (Intel Xeon).", "Our DFT code, DD-RSH-CAM single point (32 atoms, 18 k-points): 1.8 min on 16 vCPUs (Intel Xeon).", "Our DFT code, DD-RSH-CAM's screened stand-in single point with band energies (32 atoms, 18 k-points, bands at 1 k-point): 3.3 min on 16 vCPUs (Intel Xeon).", "Our DFT code, r²SCAN single point, 48 runs (1 k-point): from 16 s (96 atoms) to 2.5 min (96 atoms, spin-polarised, charged cell) on 4 vCPUs (Intel Xeon), summing to 62 min.", "Its runs, timed or not, include those on the perfect crystal, and any on an element, but not those behind its hull of competing phases."]}}